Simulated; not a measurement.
{"formula": "Cs6VCl8", "space_group": "Fm-3m", "property": "effective masses", "method": {"name": "r²SCAN+U+rVV10 without spin–orbit coupling or phonons, as the bare bands' conductivity masses, averaged over each edge's carriers at 300 K", "program": "The DFT code and BoltzTraP2 26.3.1"}, "notes": ["The distance to the next band is the least at one k-point, among the states within 0.1 eV of the edge.", "A density-of-states mass is that of one band with both spins which would hold as many carriers.", "Spin–orbit coupling splits a degenerate valence top, and in our tests on nine cubic crystals made the holes' density-of-states mass 1.8 times lighter.", "The moments are held in their order, which a real crystal may have lost at 300 K. Another order, even of nearly the same energy, can halve or double a heavy mass.", "These masses can depend strongly on the U, and with the same U two codes differed by a quarter in one of our tests. Real carriers in such a crystal may hop as small polarons, which are left out.", "The remaining notes are on the crystal's structure and ground state.", "In our tests on five chlorides and bromides, the gap in r²SCAN with a U was up to 1.5 eV too narrow.", "r²SCAN+U+rVV10 can choose the wrong magnetic order, or give one to a crystal that really has none."], "caution": "Some of these results are doubtful; see the notes after them.", "structure": {"cell": {"a": 13.48}, "sites": [["Cs", "24d", 0, 0.25, 0.25], ["V", "4a", 0, 0, 0], ["Cl", "8c", 0.25, 0.25, 0.25], ["Cl", "24e", 0.1907, 0, 0]], "relaxed_in": "r²SCAN+U+rVV10 (U = 1 eV on V)", "starting_structure": "a guess, made by putting other elements into another crystal's structure, and relaxing or resizing it with learned potentials"}, "values": {"electron_mass_mₑ": 0.6, "electron_density_of_states_mass_mₑ": 0.39, "effective_density_of_conduction_states_at_300_K_per_cm3": 6e+18, "conduction_bottom_at": "Γ", "distance_to_the_next_conduction_band_of_its_spin_eV": 0.97, "distance_to_the_conduction_bottom_of_the_other_spin_eV": 0.07, "hole_mass_mₑ": 23, "hole_density_of_states_mass_mₑ": 15, "effective_density_of_valence_states_at_300_K_per_cm3": 1.5e+21, "valence_top_at": "X", "distance_to_the_next_valence_band_of_its_spin_eV": 0.0, "distance_to_the_valence_top_of_the_other_spin_eV": 2.32}, "ground_state": {"method": "r²SCAN+U+rVV10", "program": "dft", "energy_above_hull_meV_per_atom": 86, "magnetic_order": "ferromagnetic", "kind_of_order_is_decided_in_this_method": false}, "notes_on_the_results": {"notes": ["Two bands of one spin meet at the valence top, to within 5 meV.", "A check of the slopes at some points suggests that the interpolation makes the holes about 12% too heavy.", "The remaining notes are on the crystal's structure and ground state.", "The magnetic order is undecided, since the lowest states are too close to rank with confidence. The spins lie 9.5 Å or more apart and hardly couple, so they would be paramagnetic at all but the lowest temperatures."], "on_the_method": {"known_error": "We have no test on magnets or on bands as narrow as its holes', whose masses depend strongly on the functional and the U, and whose real carriers often hop as small polarons."}}, "run_times": {"this_property": ["r²SCAN+U+rVV10 single point with band energies, 6 runs (15 atoms, 4×4×4 k-mesh, spin-polarised): from 12 s (bands at 1 k-point) to 1.7 min (bands at 61 k-points) on 16 vCPUs (Intel Xeon), summing to 4.9 min.", "BoltzTraP2, band interpolation and Boltzmann transport (15 atoms, 5 bands, 59 irreducible k-points): 3 s on 4 vCPUs (Intel Xeon).", "Together these used 79 vCPU-minutes."]}}